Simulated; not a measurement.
{"series": "Core levels of the products of the adsorption of the dimethylaminosilanes on bare β-Ga₂O₃(010)", "what_changes": "the number of amino groups", "about": "These values are gathered from the members' own records, and the series may have further members that aren't given here. A pair of members is compared in the methods that have both. The methods disagree on it if two put it in opposite orders, each by more than any stated margin, and it's otherwise too close to tell if one is within that margin. Signs are counted likewise. A percentage is null where the mean size is within the margin. Agreement between methods doesn't show that they're right.", "quantities": [{"quantity": "Si 2p3/2 binding energy from the clean face's vacuum level, in eV", "methods_and_checks": ["Plane-wave PAW DFT in VASP 6.6.1, as the difference of total energies with and without a core hole, corrected on a surface for the hole's periodic images. Each functional takes the same structure, which r²SCAN+rVV10 in our DFT code relaxed, mostly from a learned potential's proposal. Each element's binding energies are tied to one measured line, so the functionals' agreement on their size shows little, and it's their changes between members that test them. The runs have a frozen core, and on our test molecules r²SCAN's 2p shifts of Al, Si, P and S were on average 6 to 7% larger than all-electron PySCF's, by up to 0.6 eV, and some metals' were off by as large a share or more. A small shift whose initial- and final-state parts nearly cancel can be off by a larger one. A member with unlike atoms of an element gives the sort that its note names. Unless the quantity names an element, that atom can be of another element from one member to the next, as the one that binds comes first. Outside metals each face has its own zero, its vacuum level, so a change of binding energy between faces includes that of their potentials, and spectra wouldn't show it as it stands. Members can differ in their site and coverage, and their own records have the known errors."], "members": [{"member": "SiH4", "note": "2p3/2 of Si in SiH3, bonded to 3 H, and to O of the surface; its sort is unchecked against measurements", "r²SCAN": 107.13, "HSE06": 107.18, "PBEsol": 107.0}, {"member": "SiH(NMe2)3", "note": "2p3/2 of Si in C4H12N2Si, bonded to 2 N, and to 2 O of the surface; its sort is unchecked against measurements", "r²SCAN": 108.1, "HSE06": 108.14, "PBEsol": 107.93}], "agreement": {"margin": 0.1, "all methods": {"on_each_member's_sign": {"agree": 2, "disagree": 0}, "on_each_pair's_order": {"agree": 1, "disagree": 0}}, "HSE06 against r²SCAN": {"on_each_member's_sign": {"agree": 2, "disagree": 0}, "on_each_pair's_order": {"agree": 1, "disagree": 0}, "mean_difference": 0.045, "mean_absolute_difference_as_percent_of_the_mean_size": 0.0, "mean_absolute_difference_in_changes_between_members_as_percent_of_their_mean_size": 1.0}, "PBEsol against r²SCAN": {"on_each_member's_sign": {"agree": 2, "disagree": 0}, "on_each_pair's_order": {"agree": 1, "disagree": 0}, "mean_difference": -0.15, "mean_absolute_difference_as_percent_of_the_mean_size": 0.1, "mean_absolute_difference_in_changes_between_members_as_percent_of_their_mean_size": 4.1}}}, {"quantity": "shift of the named atom's line from the free molecule's, in eV", "methods_and_checks": ["Plane-wave PAW DFT in VASP 6.6.1, as the difference of total energies with and without a core hole, corrected on a surface for the hole's periodic images. Each functional takes the same structure, which r²SCAN+rVV10 in our DFT code relaxed, mostly from a learned potential's proposal. Each element's binding energies are tied to one measured line, so the functionals' agreement on their size shows little, and it's their changes between members that test them. The runs have a frozen core, and on our test molecules r²SCAN's 2p shifts of Al, Si, P and S were on average 6 to 7% larger than all-electron PySCF's, by up to 0.6 eV, and some metals' were off by as large a share or more. A small shift whose initial- and final-state parts nearly cancel can be off by a larger one. A member with unlike atoms of an element gives the sort that its note names. Unless the quantity names an element, that atom can be of another element from one member to the next, as the one that binds comes first. Outside metals each face has its own zero, its vacuum level, so a change of binding energy between faces includes that of their potentials, and spectra wouldn't show it as it stands. Members can differ in their site and coverage, and their own records have the known errors."], "members": [{"member": "SiH4", "note": "2p3/2 of Si in SiH3, bonded to 3 H, and to O of the surface; counted from free SiH4's Si bonded to 4 H; its sort is unchecked against measurements", "r²SCAN": 0.03, "HSE06": 0.08, "PBEsol": -0.1}, {"member": "SiH(NMe2)3", "note": "2p3/2 of Si in C4H12N2Si, bonded to 2 N, and to 2 O of the surface; counted from free SiH(NMe2)3's Si bonded to H and 3 N; its sort is unchecked against measurements", "r²SCAN": 1.94, "HSE06": 1.93, "PBEsol": 1.85}], "agreement": {"margin": 0.1, "all methods": {"on_each_member's_sign": {"agree": 1, "disagree": 0, "too_close_to_tell": 1}, "on_each_pair's_order": {"agree": 1, "disagree": 0}}, "HSE06 against r²SCAN": {"on_each_member's_sign": {"agree": 1, "disagree": 0, "too_close_to_tell": 1}, "on_each_pair's_order": {"agree": 1, "disagree": 0}, "mean_difference": 0.02, "mean_absolute_difference_as_percent_of_the_mean_size": 3.0, "mean_absolute_difference_in_changes_between_members_as_percent_of_their_mean_size": 3.1}, "PBEsol against r²SCAN": {"on_each_member's_sign": {"agree": 1, "disagree": 0, "too_close_to_tell": 1}, "on_each_pair's_order": {"agree": 1, "disagree": 0}, "mean_difference": -0.11, "mean_absolute_difference_as_percent_of_the_mean_size": 11.2, "mean_absolute_difference_in_changes_between_members_as_percent_of_their_mean_size": 2.1}}}, {"quantity": "shift from the substrate's own line, of a surface atom that the species has changed, in eV", "methods_and_checks": ["Plane-wave PAW DFT in VASP 6.6.1, as the difference of total energies with and without a core hole, corrected on a surface for the hole's periodic images. Each functional takes the same structure, which r²SCAN+rVV10 in our DFT code relaxed, mostly from a learned potential's proposal. Each element's binding energies are tied to one measured line, so the functionals' agreement on their size shows little, and it's their changes between members that test them. The runs have a frozen core, and on our test molecules r²SCAN's 2p shifts of Al, Si, P and S were on average 6 to 7% larger than all-electron PySCF's, by up to 0.6 eV, and some metals' were off by as large a share or more. A small shift whose initial- and final-state parts nearly cancel can be off by a larger one. A member with unlike atoms of an element gives the sort that its note names. Unless the quantity names an element, that atom can be of another element from one member to the next, as the one that binds comes first. Outside metals each face has its own zero, its vacuum level, so a change of binding energy between faces includes that of their potentials, and spectra wouldn't show it as it stands. Members can differ in their site and coverage, and their own records have the known errors."], "members": [{"member": "SiH4", "note": "1s of surface O bonded to 2 Ga, and to Si of the species; its sort is unchecked against measurements", "r²SCAN": 1.07, "HSE06": 1.06, "PBEsol": 1.0}, {"member": "SiH(NMe2)3", "note": "2p3/2 of surface Ga bonded to 3 O, and to N of the species; the mean of 1 at -0.37 and 1 at 0.11 in r²SCAN; its sort is unchecked against measurements", "r²SCAN": -0.13, "HSE06": -0.18, "PBEsol": -0.09}], "agreement": {"margin": 0.1, "all methods": {"on_each_member's_sign": {"agree": 1, "disagree": 0, "too_close_to_tell": 1}, "on_each_pair's_order": {"agree": 1, "disagree": 0}}, "HSE06 against r²SCAN": {"on_each_member's_sign": {"agree": 2, "disagree": 0}, "on_each_pair's_order": {"agree": 1, "disagree": 0}, "mean_difference": -0.03, "mean_absolute_difference_as_percent_of_the_mean_size": 5.0, "mean_absolute_difference_in_changes_between_members_as_percent_of_their_mean_size": 3.3}, "PBEsol against r²SCAN": {"on_each_member's_sign": {"agree": 1, "disagree": 0, "too_close_to_tell": 1}, "on_each_pair's_order": {"agree": 1, "disagree": 0}, "mean_difference": -0.015, "mean_absolute_difference_as_percent_of_the_mean_size": 9.2, "mean_absolute_difference_in_changes_between_members_as_percent_of_their_mean_size": 9.2}}}]}